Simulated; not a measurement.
{"formula": "Ba2Au7Sb", "space_group": "P-4m2", "property": "orbital make-up of the electronic states", "method": {"name": "r²SCAN, with Löwdin's projections of the states", "program": "our DFT code", "known_error": "In our tests on 61 crystals, our DFT code and VASP agreed within 0.05 eV on a centre and 1 point on a share nine times in ten, but another choice of orbitals often changes a share by 10 to 60% of itself, and typically moves a centre by 0.1 eV, or by 0.3 for an early metal's d and 0.7 for a metal's p."}, "notes": ["Our DFT code projects the states on free atoms' orbitals, made orthogonal by Löwdin's method, and our own script averages over energy, so counts and shares are approximate.", "A shell's centre is the mean energy of the middle 80% of its filled states, over all its element's atoms, and its marks are the means around their 10% and 90% points. Its count includes its share of the bonds, so a formally empty shell has one too.", "Energies are from the Fermi level, and states are counted down to −12 eV, or −17 for Ba 5p, Sb 5s and Sb 5p. A shell may have gaps between its marks, so its centre is a mean and needn't be a level. Weight in a distant band can pull a mark far out, and the centre too.", "Densities of states are of both spins, and are converged to about 5%, except beside narrow peaks and in dips. Those at the Fermi level are averaged over about 0.1 eV, so beside a steep edge they take in its tail.", "The empty d shell of Ba is projected on for the shares, and not for the counts.", "The d shell of Ba is wide enough to take in part of the neighbours' states, so its weight at the Fermi level can be too high.", "These states are calculated without spin–orbit coupling, which would split Au 5d, Ba 5p and Sb 5p."], "caution": "Some of these results are doubtful; see the notes after them.", "values": {"filled_shells": {"Ba 5p": {"electrons_per_atom": 6.0, "centre_eV": -13.64, "lower_mark_eV": -13.8, "upper_mark_eV": -13.4}, "Au 5d": {"electrons_per_atom": 9.8, "centre_eV": -4.2, "lower_mark_eV": -5.6, "upper_mark_eV": -2.5}, "Sb 5s": {"electrons_per_atom": 1.8, "centre_eV": -9.33, "lower_mark_eV": -10.6, "upper_mark_eV": -2.8}, "Sb 5p": {"electrons_per_atom": 3.8, "centre_eV": -3.19, "lower_mark_eV": -6.3, "upper_mark_eV": -0.4}}, "states_at_the_fermi_level_per_eV_per_atom": 0.3, "mean_states_per_eV_per_atom_in_ranges_from_the_fermi_level": {"−1.5 to 0 eV": 0.36, "−0.3 to 0 eV": 0.3, "0 to 0.3 eV": 0.28, "0 to 1.5 eV": 0.39}, "shares_at_the_fermi_level_percent": {"Sb 5p": 21, "Ba 5d": 20, "Au 5d": 16, "Sb 5s": 1, "the rest": 42}, "states_at_the_fermi_level_per_eV_per_atom_of_its_element": {"Ba 5d": 0.29, "Au 5d": 0.069, "Sb 5s": 0.028, "Sb 5p": 0.63}}, "structure": {"cell": {"a": 4.543, "c": 12.01}, "sites": [["Ba", "2g", 0, 0.5, 0.2386], ["Au", "1a", 0, 0, 0], ["Au", "1b", 0.5, 0.5, 0], ["Au", "1c", 0.5, 0.5, 0.5], ["Au", "2g", 0, 0.5, 0.6406], ["Au", "2g", 0, 0.5, 0.8634], ["Sb", "1d", 0, 0, 0.5]], "relaxed_in": "r²SCAN", "starting_structure": "a calculated one from the Alexandria database"}, "ground_state": {"method": "r²SCAN", "program": "our DFT code", "energy_above_hull_meV_per_atom": 85, "magnetic_order": "none"}, "notes_on_the_results": {"notes": ["Within 1.5 eV of the Fermi level the density of states, per eV and atom and averaged over about 0.1 eV, is highest (0.56) at +1.40 eV. Within 1.5 eV of the Fermi level it is lowest (0.27) at +0.20 eV.", "The rest of the states lies in shells that aren't named, such as most elements' outer s, or in no orbital, as between the atoms. At the Fermi level it is so large that the named shells are a poor description. Most metals' empty p shells aren't projected on, so their neighbours' counts and shares take in part of that weight.", "The remaining notes are on the crystal's structure and ground state.", "Started from a learned potential's guess instead, DFT relaxes the crystal into another form, with space group P-4m2 and 25.32 Å³ per atom, which is 3 meV per atom lower."]}, "run_times": {"this_property": ["Our DFT code, r²SCAN single point with density of states, 2 runs (10 atoms, 192 k-points, 1,350-point k-mesh for the density of states): 26 to 54 s each on 16 vCPUs.", "Of these, the runs added for the analysis of the shells (methods run: r²SCAN) used 14 vCPU-minutes.", "Of these, the runs added for the analysis of the Fermi level (methods run: r²SCAN) used 6.9 vCPU-minutes.", "A calculation may also rest on runs that weren't added for it."]}}